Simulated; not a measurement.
{"formula": "La2CuPtO6", "space_group": "P2_1/c", "property": "Bader charges", "method": {"name": "r²SCAN+U (U = 3 eV on Cu), with Bader's analysis of the density", "program": "our DFT code", "known_error": "In our tests on over 100 crystals, our DFT code's and VASP's mean charges of an element differed by 0.01 e in the median, and by about 0.3 e at most, in perchlorates, where our DFT code's match a calculation with all the electrons."}, "notes": ["A Bader charge is not an oxidation state: in a salt it's usually smaller, and in an alloy it also counts how the atoms share the space.", "Our own script averages the atoms' charges, and gives any maximum of the density on a bond between two like atoms of a non-metal or metalloid to those atoms.", "The values leave out spin–orbit coupling.", "The remaining notes are on the crystal's structure and ground state.", "In our tests on ten oxides and oxychlorides of divalent Cu, the gap in r²SCAN with a U missed measured ones by 0.4 eV on average, and was from 1.0 too narrow to 0.4 too wide.", "r²SCAN+U can choose the wrong magnetic order, or give one to a crystal that really has none.", "Where Cu is beyond divalent, the gap and the moments can be false: r²SCAN with a U gave both to LaCuO₃, whose films are paramagnetic metals (Wang et al., arXiv:2504.07369, 2025)."], "values": {"mean_charges_e": {"La": 2.17, "Cu": 1.24, "Pt": 1.51, "O": -1.18}, "mean_basin_volumes_Å3": {"La": 17.4, "Cu": 8.7, "Pt": 12.2, "O": 11.8}}, "structure": {"cell": {"a": 5.628, "b": 5.865, "c": 9.464, "beta": 125.98}, "sites": [["La", "4e", 0.2632, 0.0594, 0.75], ["Cu", "2a", 0, 0, 0], ["Pt", "2d", 0.5, 0, 0.5], ["O", "4e", 0.1537, 0.0268, 0.2454], ["O", "4e", 0.2522, 0.6953, 0.0452], ["O", "4e", 0.3553, 0.2113, 0.0466]], "relaxed_in": "r²SCAN+U (U = 3 eV on Cu)", "starting_structure": "a calculated one from the Alexandria database"}, "ground_state": {"method": "r²SCAN+U", "program": "our DFT code", "energy_above_hull_meV_per_atom": 0, "magnetic_order": "ferromagnetic"}, "run_times": {"this_property": ["Our DFT code, r²SCAN+U single point with Bader charges (20 atoms, 192 k-points, spin-polarised): 59 s on 16 vCPUs (AMD EPYC)."]}}